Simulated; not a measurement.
{"subject": "Diffusion of one Zr adatom on monolayer 1T-ZrS₂", "series": ["Adatoms on monolayer 1T-ZrS₂, in which the adatom changes", "Zr adatoms on free-standing monolayers, in which the monolayer changes"], "substrate": "The cell has Zr₁₆S₃₂ and one adatom, in 14.71 × 14.71 Å at 60°, and is 18.4 Å high. The sheet is free-standing, with no atom held, and its unstrained r²SCAN+rVV10 lattice constant is 3.678 Å. The clean slab was relaxed in each semilocal method, also from one random shake, which found nothing lower by over 0.02 eV.", "method": {"r²SCAN+rVV10": "Plane-wave PAW in the DFT code, with a cutoff of 450 eV (the middle of a smooth one), 2 × 2 k-points centred on Γ, Gaussian smearing of 0.01 eV extrapolated to zero, and a dipole correction. Spin is collinear, with a free moment. Each site and saddle is converged to 0.03 eV/Å on DFT's own forces, and each saddle's DFT curvature along its path is negative or nearly zero, unless a doubt says otherwise. Forces had an SCF tolerance of 1e-6 eV an atom, which is looser than the default. Each energy had the default, and the program's search for lower electronic states.", "rev-vdW-DF2": "Converged in the same way at its own lattice constant (-0.4%), with a cutoff of 420 eV. Its points began at r²SCAN+rVV10's, and it had no search of its own for other sites or paths.", "PBEsol": "Converged in the same way at its own lattice constant (-1.2%), with a cutoff of 420 eV. Its points began at r²SCAN+rVV10's, and it had no search of its own for other sites or paths.", "HSE06+D3(BJ)": "Single points on r²SCAN+rVV10's structures, at 420 eV, with the search for lower electronic states. D3 has its published weights, under which its coefficients can jump along a path, so the barriers are HSE06's without it. Only each route's highest saddle was repeated.", "search": "The learned potential PET-MAD-S v1.6.0 and then PET-OMat-S v1.0.0, corrected to this case's 17 r²SCAN+rVV10 points, proposed the structures. From 8 unlike places it found 2 sites and traced 2 paths between sites. Exchange with the surface's atoms isn't covered. Every energy here is DFT's, but which sites a saddle joins, and the stability of each point in other directions, rest on that corrected potential.", "left_out": "The energies have no zero-point or thermal part, and no spin–orbit coupling. The cell is neutral, and the surface has no defects but those named."}, "known_errors": ["Against 87 measured barriers on flat faces, mostly of metals, r²SCAN+rVV10's median error is 26% (0.08 eV), more often too high than too low, which misses our mark of 20%. Between cases that share an adatom or a substrate and differ by over 0.1 eV, it has the right order in 169 of 186 pairs, with a mean error of 47% of the mean difference. The measurements have errors too, and those of different laboratories sometimes differ severalfold. Only 9 of them aren't on metals (Ge(001), Si(001), TiO2(110), graphene), and there the median error is 31% (0.09 eV), or 26% in PBEsol.", "Against 26 measured adsorption energies of metal atoms, nearly all on metals, r²SCAN+rVV10's median error is 26% (0.53 eV; always guessing the measured median gives 15%), and it binds too strongly in 21. That misses our mark of 10%.", "A harder search from other starts, begun on another potential, was made for 10 random cases of this sort. It changed 1 of 8 barriers by over 0.03 eV (+0.03 eV), and 1 more had a value in only one of the searches. Rearranged structures are only met by chance, and it met one over 0.1 eV below the usual search's lowest in none of those cases. In one its lowest site was 0.4 eV (15%) higher.", "In 5 random cases on sheets, a wider cell changed barriers by a mean of 0.01 eV (2% of their mean size) and at most 0.02 eV, and adsorption energies by a mean of 0.03 eV (1% of their mean size) and at most 0.08 eV. In 1 case the larger cell gave no barrier."], "meanings": "An adsorption energy is from the clean slab and the free atom, and is negative where the atom binds. A barrier for hopping is the highest saddle on the lowest route that was found from the adatom's lowest site to a copy of it, less that site's energy. A structure counts as rearranged, and not as a site, if an atom of the slab has left its place, or if the adatom lies over 2 Å below where it would touch the slab from above (by covalent radii).", "doubts": ["Some of these results are doubtful; see the notes after them."], "energies_eV": {"barrier for hopping, in the easiest direction": {"r²SCAN+rVV10": 1.036, "rev-vdW-DF2": 0.945, "PBEsol": 1.033, "HSE06": 1.118}, "adsorption energy": {"r²SCAN+rVV10": -5.446, "rev-vdW-DF2": -6.031, "PBEsol": -6.705, "HSE06+D3(BJ)": -5.735}}, "agreement_between_methods": ["The barrier for hopping spans 0.173 eV among these 4 methods, or 17% of their mean size.", "The adsorption energy spans 1.259 eV among these 4 methods, or 21% of their mean size.", "They agree on the sign of each energy that more than one of them gives."], "rates_per_second": {"about": "At 25, 100, 250 and 400 °C, for crossing one copy of that saddle from the site that its barrier counts from, by transition-state theory with no tunnelling or recrossing. Every method takes r²SCAN+rVV10's prefactors, which treat the adatom alone, on a held slab, as a quantum harmonic oscillator. The prefactors haven't been checked against measurements, and an error of 0.1 eV in a barrier changes a rate 49-fold at 25 °C and 5.6-fold at 400 °C.", "hopping, in the easiest direction": {"prefactor": "4.2e12, 4.2e12, 4.2e12, 4.2e12 (from vibrations of 5.2, 5.8 and 5.9 THz at the site, and 6.4 and 6.8 THz across the saddle)", "r²SCAN+rVV10": "1.3e-5, 4.3e-2, 4.4e2, 7.4e4", "rev-vdW-DF2": "4.5e-4, 7.3e-1, 3.3e3, 3.5e5", "PBEsol": "1.5e-5, 4.7e-2, 4.7e2, 7.7e4", "HSE06": "5.4e-7, 3.3e-3, 7.1e1, 1.8e4", "fastest_over_slowest": "8.4e2, 2.2e2, 46, 20"}}, "routes_in_r²SCAN+rVV10": {"barrier for hopping, in the easiest direction": "Routes of this height span the whole plane. On the corrected potential one of them has 2 moves, of 2.1 and 2.1 Å, and advances by (1.8, -3.2) Å."}, "sites_and_saddles_in_r²SCAN+rVV10": {"lowest site": {"place": "the site above a chalcogen of the lower plane", "nearest_neighbours_A": "3 S at 2.43, 2 Zr at 3.26, 1 Zr at 3.31", "height_over_the_clean_slab's_outermost_atom_A": 1.04, "most_displaced_atom_of_the_slab": "S, by 0.15 Å", "adatom's_Bader_charge_e": 1.52, "adatom's_Hirshfeld_moment_muB": 0.91, "cell's_moment_muB": 2.0, "highest_filled_and_lowest_empty_level_at_the_sampled_k_points_from_the_vacuum_eV": {"HSE06+D3(BJ)": [-4.79, -4.49]}, "atoms_around_the_adatom_A": "Zr 0.00 0.00 0.00; S 1.93 -1.11 -0.95; S -1.94 -1.09 -0.96; S -0.02 2.23 -0.96; Zr -0.01 -2.11 -2.49; Zr 1.82 1.06 -2.48; Zr -1.86 1.07 -2.52; S 0.00 0.00 -3.94"}, "saddle of the hop": {"energy_over_the_lowest_site_eV": 1.036, "place": "0.9 Å from the site above Zr", "nearest_neighbours_A": "2 S at 2.39, 1 S at 2.77, 1 Zr at 2.80", "height_over_the_clean_slab's_outermost_atom_A": 0.93, "most_displaced_atom_of_the_slab": "S, by 0.41 Å", "adatom's_Bader_charge_e": 1.5, "adatom's_Hirshfeld_moment_muB": 0.2, "cell's_moment_muB": 0.49, "adatom's_rough_share_of_the_motion_along_the_path": 0.84, "atoms_around_the_adatom_A": "Zr 0.00 0.00 0.00; S 2.13 0.11 -1.07; S -2.13 0.11 -1.07; S 0.00 -2.66 -0.76; Zr 0.00 -0.86 -2.66; S 0.00 3.05 -0.77; Zr 1.84 2.27 -2.48; Zr -1.84 2.27 -2.48"}, "other site 1": {"energy_over_the_lowest_site_eV": 0.51, "place": "the site above Zr", "nearest_neighbours_A": "3 S at 2.43, 1 Zr at 2.79", "height_over_the_clean_slab's_outermost_atom_A": 1.14, "most_displaced_atom_of_the_slab": "Zr, by 0.21 Å", "adatom's_Bader_charge_e": 1.54, "adatom's_Hirshfeld_moment_muB": 0.09, "cell's_moment_muB": 0.5, "atoms_around_the_adatom_A": "Zr 0.00 0.00 0.00; S 1.88 1.08 -1.10; S -1.88 1.08 -1.10; S 0.00 -2.17 -1.09; Zr 0.00 0.00 -2.79; S 0.00 4.21 -1.14; S 3.65 -2.11 -1.14; S -3.65 -2.11 -1.14"}}, "clean_surface": {"band_edges_on_a_Γ_centred_3x3_mesh_from_the_vacuum_eV": {"r²SCAN+rVV10": [-6.8, -5.26], "HSE06+D3(BJ)": [-7.11, -5.08]}, "the_same_at_the_k_points_of_the_adatom's_runs,_which_can_miss_the_edges": {"r²SCAN+rVV10": [-6.8, -5.27], "HSE06+D3(BJ)": [-7.11, -5.08]}}, "free_atom": {"moment_muB": {"r²SCAN+rVV10": 4.0, "rev-vdW-DF2": 2.0, "PBEsol": 4.0, "HSE06+D3(BJ)": 4.0}, "note": "Each is that method's lowest state, while the real atom has 2 unpaired electrons (by ASE's table)."}, "notes_on_the_results": {"doubts": ["In r²SCAN+rVV10 the lowest site, saddle of the hop and other site 1 have partly filled or nearly touching levels, so the energy and moment there may depend on the cell and the k-mesh, and no polaron was sought.", "For the saddle of the hop, the program warned in HSE06+D3(BJ) that the state's uneven filling of the k-points may be an artefact of exact exchange.", "In HSE06+D3(BJ) the saddle of the hop has partly filled or nearly touching levels, so the energy and moment there may depend on the cell and the k-mesh, and no polaron was sought.", "In r²SCAN+rVV10 and HSE06+D3(BJ) the spin differs between a site and its saddle. The barrier assumes that it changes freely, and a crossing of the two states elsewhere on the path could lie higher."]}, "run_times": ["r²SCAN+rVV10 scan of a sheet's lattice constant in the DFT code (3 atoms): 15 s on 8 vCPUs (AMD EPYC).", "r²SCAN+rVV10 relaxation of a clean slab (48 atoms): 91 s on 16 vCPUs (AMD EPYC).", "search for sites and paths on the learned potential PET-MAD-S v1.6.0 (49 atoms): 91 s on 8 vCPUs (AMD EPYC).", "r²SCAN+rVV10 single points that steer the search in the DFT code, 3 runs (49 atoms): 13 to 18 s each on one H100.", "search for sites and paths on the learned potential PET-OMat-S v1.0.0, corrected to the DFT points so far, 2 runs (49 atoms): 79 to 123 s each on 8 vCPUs (AMD EPYC, Intel Xeon).", "r²SCAN+rVV10 points that settle a minimum, and its search for lower states, in the DFT code, 2 runs (49 atoms): 34 to 47 s each on one H100.", "r²SCAN+rVV10 points that settle a saddle, and its search for lower states, in the DFT code (49 atoms): 43 s on one H100.", "r²SCAN+rVV10 single point of a clean slab, with the search for lower states, in the DFT code (48 atoms): 91 s on 16 vCPUs (AMD EPYC).", "r²SCAN+rVV10 states of a free atom in the DFT code (1 atoms): 291 s on 8 vCPUs (AMD EPYC).", "r²SCAN+rVV10 single point of a clean slab, for its band edges, in the DFT code (48 atoms): 8 s on one H200.", "r²SCAN+rVV10 single points for the adatom's vibrations in the DFT code, 2 runs (49 atoms): 21 s each on one H100.", "rev-vdW-DF2 scan of a sheet's lattice constant in the DFT code (3 atoms): 20 s on 8 vCPUs (AMD EPYC).", "rev-vdW-DF2 relaxation of a clean slab, 2 runs (48 atoms): 13 to 60 s each on 16 vCPUs (AMD EPYC).", "rev-vdW-DF2 single point of a clean slab, with the search for lower states, in the DFT code (48 atoms): 45 s on 16 vCPUs (AMD EPYC).", "rev-vdW-DF2 states of a free atom in the DFT code (1 atoms): 60 s on 8 vCPUs (AMD EPYC).", "rev-vdW-DF2 points that settle a minimum, and its search for lower states, in the DFT code (49 atoms): 60 s on one H100.", "rev-vdW-DF2 points that settle a saddle, and its search for lower states, in the DFT code (49 atoms): 38 s on one H100.", "PBEsol scan of a sheet's lattice constant in the DFT code (3 atoms): 11 s on 8 vCPUs (AMD EPYC).", "PBEsol relaxation of a clean slab, 2 runs (48 atoms): 12 to 39 s each on 16 vCPUs (AMD EPYC).", "PBEsol single point of a clean slab, with the search for lower states, in the DFT code (48 atoms): 30 s on 16 vCPUs (AMD EPYC).", "PBEsol states of a free atom in the DFT code (1 atoms): 100 s on 8 vCPUs (AMD EPYC).", "PBEsol points that settle a minimum, and its search for lower states, in the DFT code (49 atoms): 50 s on one H100.", "PBEsol points that settle a saddle, and its search for lower states, in the DFT code (49 atoms): 26 s on one H100.", "HSE06+D3(BJ) single point of a clean slab, with the search for lower states, in the DFT code (48 atoms): 27 s on one H200.", "HSE06+D3(BJ) states of a free atom in the DFT code (1 atoms): 517 s on 8 vCPUs (AMD EPYC).", "HSE06+D3(BJ) single point of a clean slab, for its band edges, in the DFT code (48 atoms): 14 s on one H200.", "HSE06+D3(BJ) single points, with the search for lower states, in the DFT code (49 atoms): 72 s on one H100."]}